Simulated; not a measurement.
{"formula": "Ag3PbCl2F6", "space_group": "C2/m", "property": "relaxed structure and formation energy", "method": {"name": "r²SCAN", "program": "dft", "known_error": "On oxides and halides in our tests, it missed measured formation enthalpies by 0.07 eV per atom and volumes by 1% on average. Its competing phases and elements may have used any of our builds. Put on one zero, their energies agreed within 0.13 meV per atom in nine of ten, but about one magnetic run in fifty ended in another state."}, "notes": ["A learned potential took the relaxation's first steps, and DFT finished it. No distortion of lower symmetry was looked for, except any that an order of spins or orbitals brings, so the crystal may be unstable against one.", "The values with spin–orbit coupling rest on a further run, with no atom moved and the spins started along c. All the others leave it out. In our tests on four compounds of Pb, formation energies lay 0.12 eV per atom below measured enthalpies on average without the coupling, and 0.03 below with it.", "The hull is built from a list of measured and predicted phases of these elements, in the same method. Most of those were relaxed by a learned potential and then loosely by DFT, which in a few left the potential's cell as it was.", "In our tests the cohesive energies of 22 transition metals missed by 0.4 eV per atom on average, and a compound carries its elements' errors in proportion.", "Without spin–orbit coupling, which lowers free atoms of Tl, Pb, Bi and Po, the cohesive energy is too high.", "The states at the Fermi level are averaged over about 0.1 eV.", "A label such as Ag1 counts that element's sites, in the structure's order.", "The formation energy is relative to fcc Ag, fcc Pb, Cl₂ molecules and F₂ molecules.", "Our list of phases has no other structure of this formula, so none was compared.", "Without a U, r²SCAN can turn an insulating oxide or halide with moments into a metal.", "r²SCAN can give a metal moments that are too large, or that the real one lacks, and can choose the wrong order."], "caution": "Some of these results are doubtful; see the notes after them.", "values": {"formation_energy_eV_per_atom": -1.43, "energy_above_hull_meV_per_atom": 23, "cohesive_energy_eV_per_atom": 3.04, "band_gap_eV": 0.0, "states_at_fermi_level_per_eV_per_atom": 0.32, "unenhanced_sommerfeld_coefficient_mJ_per_K2_per_mol_of_atoms": 0.77, "density_g_per_cm3": 5.65, "volume_Å3_per_atom": 17.53, "magnetic_order": "antiferromagnetic", "kind_of_order_is_decided_in_this_method": false, "net_moment_μB_per_formula_unit": 0.0, "formation_energy_with_spin_orbit_eV_per_atom": -1.406, "band_gap_with_spin_orbit_eV": 0.0, "states_at_fermi_level_with_spin_orbit_per_eV_per_atom": 0.33, "dimensions_of_bonding": 3, "is_polar": false, "nearest_neighbours_Å": {"Pb–F": 2.08, "Ag–F": 2.42, "Ag–Cl": 2.48}, "neighbours": {"Ag1": "4 F at 2.42 Å and 2 Cl at 2.48 Å [AgF₄Cl₂ octahedron, angles 77 to 103°]", "Ag2": "2 Cl at 2.48 Å and 4 F (2 at 2.49 and 2 at 2.59 Å)", "Pb": "6 F (2 at 2.08 and 4 at 2.10 Å) [PbF₆ octahedron, angles 85 to 95°]", "Cl": "3 Ag at 2.48 Å", "F1": "1 Pb at 2.08 Å and 2 Ag at 2.49 Å", "F2": "1 Pb at 2.10 Å and 2 Ag at 2.42 and 2.59 Å"}, "shortest_distances_of_other_pairs_Å": {"Ag–Ag": 3.42, "Ag–Pb": 3.66}, "lowest_mixture_of_other_formulas": [{"formula": "AgF2", "space_group": "Pbca", "share_of_atoms": 0.417, "formation_energy_eV_per_atom": -1.328, "structure_is_from": "the Materials Project"}, {"formula": "Pb3F8", "space_group": "Pna2_1", "share_of_atoms": 0.306, "formation_energy_eV_per_atom": -2.394, "structure_is_by_analogy": true}, {"formula": "Ag3Cl5", "space_group": "C2/m", "share_of_atoms": 0.148, "formation_energy_eV_per_atom": -0.584, "structure_is_by_analogy": true}, {"formula": "Ag3Cl4", "space_group": "P-1", "share_of_atoms": 0.13, "formation_energy_eV_per_atom": -0.626, "structure_is_by_analogy": true}], "energy_above_that_mixture_meV_per_atom": 23}, "structure": {"cell": {"a": 12.932, "b": 6.834, "c": 4.765, "beta": 92.13}, "sites": [["Ag", "2a", 0, 0, 0], ["Ag", "4f", 0.25, 0.25, 0.5], ["Pb", "2d", 0, 0.5, 0.5], ["Cl", "4i", 0.1762, 0, 0.811], ["F", "4i", 0.3592, 0, 0.2733], ["F", "8j", 0.0665, 0.2772, 0.2642]], "relaxed_in": "r²SCAN", "before_relaxation": {"source": "a calculated one from the Alexandria database", "space_group": "C2/m", "cell": {"a": 13.081, "b": 6.957, "c": 4.98, "beta": 90.02}, "sites": [["Ag", "2a", 0, 0, 0], ["Ag", "4f", 0.25, 0.25, 0.5], ["Pb", "2d", 0, 0.5, 0.5], ["Cl", "4i", 0.1765, 0, 0.7983], ["F", "4i", 0.3592, 0, 0.2849], ["F", "8j", 0.0672, 0.2767, 0.2665]]}}, "notes_on_the_results": {"notes": ["Through its 2 Cl and 4 F, Ag1 shares corners with 8 Ag (Ag–F/Cl–Ag 118 to 127°) and 4 Pb. Through its 2 Cl and 4 F, Ag2 shares edges with 2 Ag and 2 Pb, and corners with 4 Ag (Ag–F/Cl–Ag 118 to 127°). Through its 6 F, Pb shares edges with 4 Ag, and corners with 4 Ag.", "The magnetic order is undecided, since the lowest states are too close to rank with confidence.", "Its Fermi level lies about 0.4 eV below a gap of about 0.8 eV, with 2 holes between them for every 24 atoms."]}, "run_times": {"relaxation_and_ground_state": ["The learned potential PET-MAD, first guess at the structure, which DFT may not use (12 atoms): 18 s on 4 vCPUs (AMD EPYC).", "r²SCAN single point, 2 runs (12 atoms): 13 s (147 k-points, light settings) and 18 s (48 k-points, spin-polarised) on 4 vCPUs (Intel Xeon).", "r²SCAN single point, 17 runs (spin-polarised): from 8 s (24 atoms, 72 k-points, light settings) to 2.1 min (48 atoms, 36 k-points, light settings) on 16 vCPUs, summing to 6.7 min.", "r²SCAN relaxation (12 atoms, 189 k-points, spin-polarised, 7 steps): 24 s on 16 vCPUs (Intel Xeon).", "r²SCAN single point with band energies (24 atoms, 240 k-points, bands at 154 k-points, spin-polarised): 66 s on 16 vCPUs (Intel Xeon).", "r²SCAN single point with density of states (24 atoms, 45 k-points, 360-point k-mesh for the density of states, spin-polarised): 36 s on 16 vCPUs (Intel Xeon).", "r²SCAN+SOC single point with density of states (24 atoms, 45 k-points, 360-point k-mesh for the density of states): 2.9 min on 16 vCPUs (Intel Xeon).", "Together these used 3.2 vCPU-hours."]}}